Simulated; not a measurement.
{"material": "amorphous Si₅₃Al₄₇ oxide", "family": "silicate glasses and oxynitrides", "design": {"base": "Si", "second": "Al", "second_percent": 47, "third": null, "third_percent": 0, "fourth": null, "fourth_percent": 0, "nitrogen": 0}, "nominal_atomic_percent": {"Al": 17.0, "O": 63.83, "Si": 19.17}, "method": "One cell of this glass, which learned potentials quenched from the melt and DFT then relaxed. One cell's values scatter about the glass's. Springs kept the hot anions from pairing. So fast a quench leaves more disorder than a real glass has, and the composition may really crystallise or unmix. VASP then calculated the cells in r²SCAN+rVV10 at one k-point, without spin. A cell counts as relaxed if no force is over 0.15 eV/Å. A learned potential proposes how the ions follow a strain or a field, and directions in which it slides are pinned. That can leave one cell's modulus a fifth too high. The moduli are Voigt's averages, an upper bound. Neighbours are counted within 1.32 times the cation's usual distance to its three nearest anions, and their means are over the cations. The mean bond length averages each kind of bond's median. The formation energy is from the elements' crystals and molecules, whose runs had their own cutoff and k-meshes, with no correction. The electrons' responses are plain r²SCAN's. The spectrum is of independent electrons on a finer mesh, with the empty bands raised by HSE06's shift. Tauc's line is fitted where α is 30,000 to 200,000 per cm, and no gap is given where it ends well below the cells' lowest transitions. The index is at 633 nm, from ε∞ in a finite field, with that spectrum's dispersion.", "check_against_measurements": {"summary": "Against measurements on dense films and bulk glasses of oxides and oxynitrides, this method's mean error, and its root-mean-square error in a change, were: density 1% low and 5% (45 cases); Young's modulus 18% low and 21% (29 cases); index 1% high and 3% (34 cases); dielectric constant κ 3% low and 37% (76 cases); Tauc gap 13% low and 23% (31 cases, and 1 with no value). Over amorphous materials of all sorts, they were 1% high and 2% for 50 bond lengths, and 1% high and 13% for 53 coordination numbers. No formation energy or thermal conductivity was compared.", "properties": {"density": {"bar": "met", "least_change_taken_as_resolved": "12%"}, "Young's modulus": {"bar": "missed, with an error in a change of 21% (23% among films), against a bar of 11% and 64% for predicting no change", "least_change_taken_as_resolved": "26%"}, "refractive index": {"bar": "missed, with an error in a change of 4.1% among films, against a bar of 3.5% and 19% for predicting no change", "least_change_taken_as_resolved": "7%"}, "dielectric constant κ": {"bar": "missed, with an error in a change of 37% (45% among films), against a bar of 15% and 90% for predicting no change", "least_change_taken_as_resolved": "45%"}, "Tauc gap": {"bar": "missed, with an error in a change of 23%, against a bar of 9% and 39% for predicting no change", "least_change_taken_as_resolved": "26%"}, "mean bond length": {"bar": "missed, with an error in a change of 2.7% among films, against a bar of 2% and 22% for predicting no change", "least_change_taken_as_resolved": "4%"}, "mean coordination number": {"bar": "missed, with an error in a change of 13% (15% among films), against a bar of 10% and 69% for predicting no change", "least_change_taken_as_resolved": "17%"}}}, "atoms_in_the_cell": {"Al": 16, "O": 62, "Si": 19}, "density_g_per_cm3": 2.515, "youngs_modulus_gpa": 72.193, "mean_coordination": 4.2, "mean_bond_length_angstrom": 1.707, "formation_energy_ev_per_atom": -3.024, "static_dielectric_constant": 5.395, "refractive_index": 1.536, "tauc_gap_ev": 6.262, "bulk_modulus_gpa": 50.192, "shear_modulus_gpa": 28.642, "electronic_dielectric_constant": 2.331, "hse06_gap_between_levels_at_gamma_ev": 5.811, "failures": [], "structure_from_the_learned_potential": {"cubic_cell_side_angstrom": 10.914, "positions_angstrom": {"Al": [[1.777, 3.787, 5.617], [2.492, 10.595, 1.797], [3.722, 2.736, 1.134], [6.212, 3.809, 10.896], [1.037, 3.475, 2.847], [4.71, 8.302, 2.205], [3.917, 6.857, 7.89], [8.254, 7.196, 3.669], [3.212, 8.95, 6.498], [7.929, 9.63, 4.717], [1.602, 0.475, 4.792], [5.719, 7.898, 5.249], [4.205, 5.695, 1.178], [7.354, 6.036, 0.969], [8.855, 3.492, 10.221], [3.674, 2.34, 4.161]], "O": [[9.847, 3.999, 8.926], [1.198, 7.133, 2.935], [7.947, 9.95, 0.34], [3.019, 1.129, 1.093], [3.101, 4.504, 0.56], [0.094, 6.191, 8.035], [8.091, 2.047, 7.205], [4.082, 9.939, 2.577], [3.412, 7.235, 1.581], [3.351, 9.035, 4.794], [5.601, 3.031, 1.549], [5.546, 8.331, 0.716], [2.813, 3.013, 2.753], [5.308, 1.798, 3.747], [6.178, 3.865, 6.839], [3.639, 9.534, 10.122], [3.694, 3.672, 5.446], [2.301, 7.662, 7.433], [0.677, 4.294, 1.343], [7.908, 4.479, 0.428], [5.562, 1.725, 8.065], [5.325, 7.417, 3.571], [9.587, 0.413, 2.149], [1.376, 10.351, 6.162], [7.888, 10.542, 6.18], [10.443, 2.647, 2.959], [8.39, 7.362, 0.677], [1.072, 4.774, 4.222], [1.35, 6.593, 0.297], [4.394, 7.152, 9.498], [4.711, 2.921, 10.323], [5.82, 9.773, 4.67], [9.759, 6.387, 3.817], [3.398, 0.584, 4.565], [7.529, 7.871, 5.154], [3.366, 1.07, 9.338], [1.085, 10.701, 3.181], [9.345, 2.297, 0.433], [5.732, 5.535, 0.338], [9.698, 9.84, 4.317], [8.05, 0.024, 8.836], [5.474, 5.809, 5.279], [7.19, 3.288, 9.356], [1.342, 10.372, 8.811], [7.179, 6.09, 2.769], [7.823, 2.174, 2.667], [7.845, 8.781, 2.832], [1.621, 2.229, 4.852], [4.718, 7.896, 6.7], [4.502, 5.169, 2.78], [1.374, 4.521, 9.6], [3.975, 5.231, 7.398], [0.976, 3.955, 7.087], [10.142, 8.983, 1.786], [5.931, 0.577, 10.368], [3.669, 10.178, 7.572], [6.214, 9.132, 9.331], [10.157, 0.395, 7.397], [10.772, 8.693, 7.425], [1.784, 9.147, 1.184], [0.735, 6.966, 5.55], [6.468, 4.067, 3.912]], "Si": [[0.303, 4.607, 8.387], [4.89, 1.519, 9.522], [4.87, 4.595, 6.245], [4.322, 10.187, 4.205], [6.791, 2.749, 7.831], [4.936, 8.523, 10.137], [7.064, 10.368, 9.96], [8.563, 8.822, 1.322], [0.41, 6.33, 4.098], [0.685, 7.345, 7.118], [6.368, 2.748, 2.997], [2.963, 10.476, 8.967], [9.319, 1.996, 2.016], [1.783, 7.594, 1.494], [0.415, 10.222, 7.476], [8.525, 0.472, 7.351], [1.541, 4.967, 0.208], [5.784, 5.568, 3.626], [10.385, 10.177, 2.903]]}}, "structure_relaxed_by_dft": {"cubic_cell_side_angstrom": 10.892, "positions_angstrom": {"Al": [[1.771, 3.77, 5.609], [2.5, 10.579, 1.789], [3.718, 2.74, 1.133], [6.207, 3.799, 10.871], [1.038, 3.472, 2.838], [4.715, 8.295, 2.198], [3.883, 6.856, 7.882], [8.241, 7.172, 3.657], [3.172, 8.953, 6.48], [7.915, 9.595, 4.703], [1.605, 0.455, 4.792], [5.704, 7.867, 5.259], [4.203, 5.69, 1.158], [7.355, 6.016, 0.962], [8.841, 3.457, 10.212], [3.656, 2.331, 4.16]], "O": [[9.822, 3.968, 8.915], [1.226, 7.118, 2.936], [7.942, 9.94, 0.328], [3.028, 1.131, 1.082], [3.093, 4.496, 0.556], [0.073, 6.174, 8.031], [8.072, 2.059, 7.164], [4.084, 9.925, 2.57], [3.422, 7.233, 1.562], [3.344, 9.008, 4.775], [5.591, 3.032, 1.548], [5.556, 8.326, 0.714], [2.805, 3.009, 2.748], [5.293, 1.799, 3.75], [6.163, 3.889, 6.841], [3.642, 9.534, 10.116], [3.683, 3.667, 5.434], [2.273, 7.658, 7.426], [0.665, 4.292, 1.342], [7.907, 4.457, 0.435], [5.541, 1.728, 8.032], [5.314, 7.402, 3.566], [9.549, 0.394, 2.196], [1.397, 10.293, 6.159], [7.88, 10.537, 6.143], [10.435, 2.631, 2.966], [8.377, 7.347, 0.664], [1.075, 4.759, 4.214], [1.347, 6.586, 0.291], [4.372, 7.142, 9.49], [4.703, 2.93, 10.298], [5.821, 9.748, 4.662], [9.748, 6.369, 3.781], [3.396, 0.576, 4.565], [7.514, 7.843, 5.141], [3.344, 1.088, 9.31], [1.092, 10.669, 3.183], [9.329, 2.257, 0.442], [5.733, 5.526, 0.33], [9.7, 9.767, 4.331], [8.044, 0.036, 8.802], [5.451, 5.812, 5.274], [7.182, 3.262, 9.342], [1.336, 10.346, 8.8], [7.163, 6.077, 2.755], [7.81, 2.176, 2.679], [7.832, 8.767, 2.824], [1.627, 2.206, 4.86], [4.684, 7.888, 6.692], [4.479, 5.165, 2.764], [1.371, 4.508, 9.579], [3.936, 5.229, 7.386], [0.961, 3.941, 7.068], [10.133, 8.958, 1.779], [5.924, 0.586, 10.339], [3.67, 10.161, 7.564], [6.203, 9.119, 9.292], [10.149, 0.413, 7.36], [10.719, 8.678, 7.417], [1.783, 9.139, 1.18], [0.723, 6.956, 5.543], [6.444, 4.073, 3.914]], "Si": [[0.293, 4.588, 8.371], [4.873, 1.527, 9.497], [4.845, 4.597, 6.24], [4.323, 10.164, 4.2], [6.776, 2.751, 7.809], [4.933, 8.513, 10.117], [7.057, 10.355, 9.925], [8.552, 8.808, 1.309], [0.419, 6.315, 4.088], [0.66, 7.33, 7.113], [6.354, 2.748, 3.0], [2.956, 10.463, 8.955], [9.303, 1.978, 2.031], [1.793, 7.586, 1.487], [0.408, 10.198, 7.467], [8.515, 0.487, 7.316], [1.534, 4.96, 0.206], [5.757, 5.575, 3.616], [10.375, 10.134, 2.916]]}}, "run_times": ["melt and quench on the learned potential PET-MAD-S 1.6, 6 runs (97 to 102 atoms): 3,425 to 6,563 s each on 4 vCPUs (AMD EPYC, Intel Xeon).", "r²SCAN+rVV10 relaxation in VASP, 6 runs (97 to 102 atoms): 187 to 408 s each on 16 vCPUs (AMD EPYC, Intel Xeon).", "r²SCAN response to a field in VASP, 4 runs (97 to 102 atoms): 554 to 1,628 s each on 16 vCPUs (AMD EPYC, Intel Xeon).", "r²SCAN+rVV10 force constants in VASP, 4 runs (97 to 102 atoms): 451 to 645 s each on 16 vCPUs (AMD EPYC, Intel Xeon).", "r²SCAN+rVV10 elastic constants in VASP, 6 runs (97 to 102 atoms): 602 to 938 s each on 16 vCPUs (AMD EPYC, Intel Xeon).", "HSE06 levels in VASP, 4 runs (97 to 102 atoms): 114 to 128 s each on 16 vCPUs (AMD EPYC, Intel Xeon).", "r²SCAN optical spectrum in VASP, 4 runs (97 to 102 atoms): 346 to 693 s each on 16 vCPUs (AMD EPYC, Intel Xeon).", "r²SCAN response to a field in VASP (again, by damped steps, as the Born charges had missed their sum rule), 3 runs (97 to 102 atoms): 1,626 to 2,547 s each on 16 vCPUs (AMD EPYC)."]}